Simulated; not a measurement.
{"formula": "GdPd3As2", "space_group": "C2/m", "property": "magnetic ground state among collinear orders", "method": {"name": "r²SCAN", "program": "dft", "known_error": "On compounds whose moments are Gd's in our tests, it told rightly whether a magnet has a net moment or is an antiferromagnet in 74 of 88, and gave a net moment to 14 of the 68 antiferromagnets. Its competing phases and elements may have used any of our builds. Put on one zero, their energies agreed within 0.13 meV per atom in nine of ten, but about one magnetic run in fifty ended in another state."}, "notes": ["The moments are spins alone, and a site's is that within a sphere whose radius is about 0.4 of its atom's shortest bond.", "A label such as Gd1 counts that element's sites, in the structure's order.", "r²SCAN can choose the wrong magnetic order in a metal."], "caution": "Some of these results are doubtful; see the notes after them.", "values": {"magnetic_order": "antiferromagnetic", "kind_of_order_is_decided_in_this_method": false, "net_moment_μB_per_formula_unit": 0.0, "site_moments_μB": {"Gd1": [7.07, -7.07], "Gd2": [7.06, -7.06]}, "list_of_orders": [{"order": "the ground state's order (spins opposed in none of the Gd1–Gd1 pairs at 4.06 Å, all of the Gd1–Gd2 pairs at 4.49 Å, none of the Gd2–Gd2 pairs at 5.44 Å and none of the Gd1–Gd2 pairs at 5.99 Å)", "energy_meV_per_magnetic_atom": -1.5}, {"order": "spins opposed in none of the Gd1–Gd1 pairs at 4.06 Å, all of the Gd1–Gd2 pairs at 4.49 Å, all of the Gd2–Gd2 pairs at 5.44 Å and all of the Gd1–Gd2 pairs at 5.99 Å", "energy_meV_per_magnetic_atom": -1.5}, {"order": "spins opposed in none of the Gd1–Gd1 pairs at 4.06 Å, all of the Gd1–Gd2 pairs at 4.49 Å, none of the Gd2–Gd2 pairs at 5.44 Å and all of the Gd1–Gd2 pairs at 5.99 Å", "energy_meV_per_magnetic_atom": -1.0}, {"order": "parallel spins", "energy_meV_per_magnetic_atom": 0}, {"order": "spins opposed in all of the Gd1–Gd1 pairs at 4.06 Å, none of the Gd1–Gd2 pairs at 4.49 Å, all of the Gd2–Gd2 pairs at 5.44 Å and half of the Gd1–Gd2 pairs at 5.99 Å", "energy_meV_per_magnetic_atom": 0.2}]}, "structure": {"cell": {"a": 16.642, "b": 4.057, "c": 10.012, "beta": 107.69}, "sites": [["Gd", "2a", 0, 0, 0], ["Gd", "4i", 0.1531, 0, 0.7002], ["Pd", "2d", 0, 0.5, 0.5], ["Pd", "4i", 0.0428, 0, 0.3309], ["Pd", "4i", 0.2225, 0, 0.3895], ["Pd", "4i", 0.3198, 0, 0.0337], ["Pd", "4i", 0.3778, 0, 0.8013], ["As", "4i", 0.1995, 0, 0.132], ["As", "4i", 0.364, 0, 0.5453], ["As", "4i", 0.4601, 0, 0.2116]], "relaxed_in": "r²SCAN", "starting_structure": "a calculated one from the Materials Project"}, "ground_state": {"method": "r²SCAN", "program": "dft", "energy_above_hull_meV_per_atom": 0}, "notes_on_the_results": {"notes": ["By their coarse meshes of k-points, the list's energies can be several meV off.", "The magnetic order is undecided, since the lowest states are too close to rank with confidence. One of them has a net moment of 2.3 μB per formula unit, and the values are for another. Spins are parallel out to 4.06 Å, and opposed in all of the Gd1–Gd2 pairs at 4.49 Å and in none of the Gd2–Gd2 pairs at 5.44 Å. The spins form alternating (1 0 −1) layers, 4.8 Å apart.", "This is the lowest state found from 13 collinear starts. The list's distances and energies, per Gd, are from rougher runs with fewer k-points, on the structure relaxed from parallel spins. With the full k-points, and relaxed only where that promised a gain, this state lies 1.3 meV per Gd below parallel spins. Relaxing this order promised next to no gain, so its structure is the one to which the parallel start relaxed. The list leaves out further states, from −1.0 up."]}}